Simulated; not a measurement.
{"formula": "Yb3P2S8", "space_group": "P-3m1", "property": "Bader charges", "method": {"name": "r²SCAN+rVV10, with Bader's analysis of the density", "program": "our DFT code", "known_error": "In our tests on over 100 crystals, our DFT code's and VASP's mean charges of an element differed by 0.01 e in the median, and by about 0.3 e at most, in perchlorates, where our DFT code's match a calculation with all the electrons."}, "notes": ["Sites are numbered by element in the order of the structure's list, and are given only where an element's atoms differ by 0.05 e or more.", "A Bader charge is not an oxidation state: in a salt it's usually smaller, and in an alloy it also counts how the atoms share the space.", "Our own script averages the atoms' charges, and gives any maximum of the density on a bond between two like atoms of a non-metal or metalloid to those atoms.", "Electrons between the atoms, as in an electride, count as an atom's unless the density has a maximum there.", "The values leave out spin–orbit coupling.", "The remaining notes are on the crystal's structure and ground state.", "r²SCAN binds trivalent Yb too weakly, by about 0.6 eV for each Yb atom beyond its usual error, and divalent YbCl₂ by 0.4, in our tests against measurement."], "caution": "The crystal's structure or ground state is in some doubt; see the notes after the results.", "structure": {"cell": {"a": 8.186, "c": 5.94}, "sites": [["Yb", "3e", 0.5, 0, 0], ["P", "2d", "1/3", "2/3", 0.3929], ["S", "2d", "1/3", "2/3", 0.7522], ["S", "6i", 0.1953, 0.8047, 0.2853]], "relaxed_in": "r²SCAN+rVV10", "starting_structure": "a calculated one from the Open Quantum Materials Database"}, "values": {"mean_charges_e": {"Yb": 1.6, "P": 1.3, "S": -0.93}, "charges_of_unlike_sites_e": {"S1": -1.02, "S2": -0.89}, "mean_basin_volumes_Å3": {"Yb": 16.2, "P": 11.1, "S": 31.7}}, "ground_state": {"method": "r²SCAN+rVV10", "program": "our DFT code", "energy_above_hull_meV_per_atom": 101, "magnetic_order": "none"}, "notes_on_the_results": {"notes": ["The basins leave out 6% of the cell, where the density is under 0.001 electrons per bohr³.", "The remaining notes are on the crystal's structure and ground state.", "r²SCAN puts ytterbium's filled 4f states too high, which often closes a gap. In that functional the crystal's electrons nearly fill whole bands, so the real one may well be a semiconductor.", "Spin–orbit coupling takes the ground state's density of states at the Fermi level from 0.50 to 0.33 per eV per atom. So large a change may come from a sharp peak, and is then unreliable."]}, "run_times": {"this_property": ["Our DFT code, r²SCAN+rVV10 single point with Bader charges (13 atoms, 252 k-points): 21 s on 16 vCPUs (Intel Xeon)."]}}